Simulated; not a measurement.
{"property": "binding of a point defect to a dislocation", "host": "GaSb", "host_structure": "zinc-blende", "dislocation": "90° Shockley partial", "burgers_vector": "1/6⟨112⟩, 2.50 Å long", "line": "⟨110⟩", "glide_plane": "{111}", "core": "Sb core", "form": "glide set, with the double-period reconstruction", "defect": "Si in place of Ga", "series": ["Substitutes for Ga, and its vacancy, at the 90° Shockley partial (Sb core; double period) in GaSb, by defect", "Si in place of Ga at the dislocations of GaSb, by dislocation"], "definition": "The defect's energy in the perfect crystal less that at its best place found at the core, each over the same cell without it, so that a positive value means attraction. The defect is defined by the atoms added and removed, and may take any shape. The main value has the Fermi level at the middle of each method's own gap, and on each side the charge that HSE06 makes stable there, among those found. The cores' own bands keep their filling.", "cell": "A periodic cell of 576 atoms, 17.3 Å long along the line, has two straight dislocations of opposite sign, joined by a ribbon of intrinsic stacking fault. Each lies 21 Å from the nearest other, and the cell was strained to cancel its mean stress, except along the line. The two cores are chemically unlike, and can carry opposite charges, which shifts each one's electrostatic potential. One dislocation takes the defect.", "method": "Plane-wave PAW DFT in our DFT code, at 0 K, with no vibrations or spin–orbit coupling. Every run has a cutoff of 330 eV (the middle of its fade, and below the program's default for many elements), with our DFT code's larger frozen core for Sb, and Gaussian smearing of 0.01 eV. r²SCAN relaxed the structures, at its own lattice. The values in HSE06 and a dielectric-dependent r²SCAN hybrid (6.4% exact exchange, which is 1/ε∞ in r²SCAN) are single points on those. Each supercell's energy follows our DFT code's search for lower electronic states, magnetic ones included. The reference is a perfect supercell of 576 atoms with the same length along the line. Forces are under 0.02 eV/Å, at the k-point (¼, ¼, ¼). Charged cells have Kumagai and Oba's correction, with r²SCAN's static permittivity (a mean of 16.8), and the two cells are aligned by the potential at the atoms farthest from the cores. A charge counts only where our own test finds its carriers bound to the defect, and not spread through the cell or along a core. A carrier that only a hybrid's own relaxation would trap is missed.", "search": "At the core the learned potential PET-MAD made 65 relaxations, from unlike sites and from random leaps. At each charge of the main search another learned potential relaxed 45 starts. DFT relaxed 53 structures: the lowest of those and some sites picked for their strain or bonding, and at other charges its own lowest and some with a bond opened, and some in or beside the form in which the clean core traps a pair of carriers, and some from forms that were found for like defects or in other cells. The perfect crystal was searched likewise, with 5 in DFT.", "known_errors": "This kind of calculation missed its small check against measurements. In Si, r²SCAN binds neutral O 44% and neutral B 90% more strongly than measured, and neutral Au 53% more weakly, though measurements average over sites. A weaker check of sites, mostly against images of nitride alloys, passed with 9 of 10: in eight cases in GaN, AlN and diamond (four from one experiment) r²SCAN puts the solute on the observed side of the core, as its size alone would, and in GaN it picks the dislocation that gathers more Al, but not the one that gathers more Mg. Binding energies in other hosts, and the charge levels, are unchecked. In 15 repeats, a cell with 1.8 times the atoms changed r²SCAN's binding by 0.025 eV (3%) on average, and by up to 0.08 eV (20%) for a charged dopant in GaAs. In 5, a longer line changed it by 0.016 eV (1%) on average. In 29 random cases, two searches from different seeds, one twice as wide and neither with exchanges of atoms, gave main values within 0.05 eV in 25. For a vacancy and an interstitial in SiC they differed by 0.6 and 0.7 eV (19 and 66%). In 6 cases the energy at some charge differed by over 0.1 eV, so the other charges and the levels are less sure. On 67 bindings in 14 semiconductors, r²SCAN in VASP differed by 0.024 eV (2%) on average, and at most by 0.18 eV (43%), for Cu in InP. That leaves out five in which VASP ended in another spin state, and those in which it gave no value. In 58 tests of r²SCAN, PBEsol and RPBE on small cells, these settings gave forces within 0.5% of those at 600 eV with the default cores.", "doubts": ["A charged defect's binding here includes the electrostatic potential of a charged line, which depends on the distance to the other core, and in a real crystal on its screening.", "Some of these results are doubtful; see the notes after them."], "charge": {"at_the_core": -1, "in_the_perfect_crystal": 1}, "binding_energy_eV": {"r²SCAN": 0.46, "HSE06": 0.41, "dielectric-dependent r²SCAN hybrid": 0.48}, "agreement": "All find attraction. They span 0.07 eV, or 16% of their mean size.", "by_charge": {"+1": {"r²SCAN at the core": "4 Sb at 2.58–2.61 Å, 0.0 μB", "r²SCAN in the perfect crystal": "4 Sb at 2.63 Å, 0.0 μB", "binding_eV": {"r²SCAN": 0.04, "HSE06": 0.04}}, "0": {"r²SCAN at the core": "4 Sb at 2.59–2.61 Å, 1.0 μB, and metastable, as freeing carriers to a band gains 0.26 eV", "r²SCAN in the perfect crystal": "leaves electrons in a band"}, "−1": {"r²SCAN at the core": "4 Sb at 2.58–2.67 Å, 0.0 μB", "r²SCAN in the perfect crystal": "3 Sb + 3 Ga at 2.62–3.19 Å, 0.0 μB, and metastable, as freeing carriers to a band gains 1.23 eV"}, "−2": {"r²SCAN at the core": "4 Sb at 2.59–2.66 Å, 1.0 μB, and metastable, as freeing carriers to a band gains 0.06 eV", "r²SCAN in the perfect crystal": "not calculated"}, "−3": {"r²SCAN at the core": "4 Sb at 2.60–2.67 Å, 0.0 μB", "r²SCAN in the perfect crystal": "not calculated"}}, "charge_levels": {"about": "Transitions between the charges that count, in eV above the perfect crystal's valence edge, so with no shallow, hydrogen-like ones. HSE06 has only the charges that r²SCAN makes stable, or nearly so, in or near its gap, at the core or in the crystal. The core's are given only within the window in which the clean core stays neutral, as judged by the clean array's bands and by opening a bond to trap two carriers. Here it's narrowed by a deeper trap, which separate runs found by relaxing a guest's charged form without the guest.", "r²SCAN": {"crystal's_gap": 0.42, "in_the_perfect_crystal": "none found", "window": [0.07, 0.2], "at_the_core": {"−1/−3": 0.12}, "binding_eV_with_the_Fermi_level_at_the_window's_ends": [0.18, 0.6]}, "HSE06": {"crystal's_gap": 0.78, "in_the_perfect_crystal": "none found", "window": [0.1, 0.42], "at_the_core": {"+1/−1": 0.2}, "binding_eV_with_the_Fermi_level_at_the_window's_ends": [0.04, 0.47]}}, "by_place": {"about": "r²SCAN's binding at each unlike place that it relaxed, with the charge +1 there and in the perfect crystal. It leaves out 2 where the defect didn't hold that charge or the other dislocation changed, which may be lower.", "columns": ["x from the core's middle (Å)", "y", "the clean site's volume (% over the crystal's)", "nearest atoms", "binding (eV)"], "rows": [[-2.2, -7.0, -3.6, "4 Sb at 2.58–2.61 Å", 0.04], [11.6, 10.9, 0.1, "4 Sb at 2.62–2.63 Å", 0.0, "between the dislocations"], [3.9, -3.5, -2.2, "4 Sb at 2.58–2.62 Å", -0.02], [4.8, 0.2, -2.4, "4 Sb at 2.59–2.66 Å", -0.08], [1.1, 0.2, 2.3, "4 Sb at 2.60–2.67 Å", -0.3], [2.8, 3.7, 6.3, "4 Sb at 2.64–2.75 Å", -0.39]]}, "structures_in_r²SCAN": {"about": "Of the main states. Atoms are given in Å from the guest, with z along the line, and at the core y normal to {111}. The crystal's nearest neighbours are 2.66 Å apart. A Löwdin charge depends on its basis, and suits only a comparison of the two places.", "clean_core": {"period_ang": 8.67, "in_8.67_ang_of_line": {"rings_of_3_4_5_or_7_atoms": {"5": 4, "7": 8}, "atoms_without_their_four_usual_neighbours": {"Sb bonded to 3 Ga and 1 Sb": 4}}, "shortest_and_longest_bonds_ang": {"Ga–Sb": [2.6, 2.78], "Sb–Sb": [2.91, 2.91]}, "least_and_greatest_bond_angle_deg": [95, 134]}, "at_the_core": {"ang_from_the_core's_middle": 4.8, "side": "level with its middle", "clean_site's_Voronoi_volume_percent_over_the_crystal's": 5.1, "clean_site's_neighbours": {"Sb": 4}, "electron's_potential_energy_at_the_clean_site_over_the_far_atoms'_eV": -0.31, "nearest_atoms": "4 Sb at 2.58–2.67 Å", "ang_off_its_site": 0.3, "host_atoms_that_moved_over_0.3_bonds": 4, "Lowdin_charge_e": -0.02, "moment_added_to_the_cell_muB": 0.0, "charge_correction_eV": 0.03, "atoms": ["Si 0.00 0.00 0.00", "Sb -1.16 -0.86 2.13", "Sb -1.38 -0.86 -2.05", "Sb 2.48 -0.83 0.27", "Sb -0.57 2.61 0.14", "Ga 1.92 3.59 0.17", "Ga 3.64 0.09 -1.90", "Ga -0.91 -3.48 -2.02", "Ga -0.04 -0.02 -4.22", "Ga -0.93 -3.56 2.26", "Ga -0.02 0.09 4.32", "Ga 3.67 0.10 2.45", "Ga -2.04 3.34 -2.04", "Ga -3.65 0.09 2.50", "Ga 2.73 -3.53 0.19", "Sb 0.30 -4.46 0.12", "Sb 3.19 2.72 -2.01", "Ga -1.91 3.56 2.32"]}, "in_the_perfect_crystal": {"nearest_atoms": "4 Sb at 2.63 Å", "ang_off_its_site": 0.0, "host_atoms_that_moved_over_0.3_bonds": 0, "Lowdin_charge_e": 0.02, "moment_added_to_the_cell_muB": 0.0, "charge_correction_eV": 0.04, "atoms": ["Si 0.00 0.00 0.00", "Sb 0.00 2.63 0.00", "Sb -2.48 -0.88 0.00", "Sb 1.24 -0.88 2.15", "Sb 1.24 -0.88 -2.15", "Ga 1.24 -3.56 2.15", "Ga 1.24 -3.56 -2.15", "Ga 3.77 0.02 -2.15", "Ga 3.77 0.02 2.15", "Ga -1.27 3.53 -2.19", "Ga -1.27 3.53 2.19", "Ga -3.75 0.02 -2.19", "Ga -3.75 0.02 2.19", "Ga 2.53 3.53 0.00", "Ga -2.48 -3.56 0.00", "Ga -0.03 0.02 -4.34", "Ga -0.03 0.02 4.34"]}}, "notes_on_the_results": {"doubts": ["Atoms over two bonds from the defect moved by up to 1.6 Å, so the core has shifted or been rebuilt, and the value holds for one defect in each 17 Å of line.", "In r²SCAN the clean cell would itself take up charge at that Fermi level, so the neutral line isn't the true reference there.", "Our DFT code warned of gap_may_close in HSE06 and the dielectric-dependent r²SCAN hybrid.", "At the charge −2 or −3 the core has rebonded along the cell's whole length, and holds the added electrons in a band of its own, so the values that rest on that state are those of a row of such defects."]}, "run_times": ["r²SCAN relaxation of the host alone in the dipole's cell, with a search for lower electronic states, in our DFT code (576 atoms): 64 s on one H100.", "a search of a defect's sites and shapes, with the learned potential PET-MAD, 2 runs (576 atoms): 190 to 212 s each on 16 vCPUs (AMD EPYC).", "r²SCAN relaxation of the defect in the dipole's cell, with a search for lower electronic states, in our DFT code, 53 runs (576 atoms): 60 to 214 s each on one H100.", "relaxations with a learned potential, and not DFT, 8 runs (576 atoms): 2 to 23 s each on one shared H100.", "r²SCAN relaxation of the host after the guest has left, in the dipole's cell, with a search for lower electronic states, in our DFT code, 6 runs (576 atoms): 71 to 122 s each on one H100.", "HSE06 single point of the defect in the dipole's cell, with a search for lower electronic states, in our DFT code, 3 runs (576 atoms): 143 to 147 s each on one H100.", "HSE06 single point of the host alone in the dipole's cell, with a search for lower electronic states, in our DFT code (576 atoms): 132 s on one H100.", "r²SCAN relaxation of carriers that the clean core traps, in the dipole's cell, with a search for lower electronic states, in our DFT code, 2 runs (576 atoms): 67 to 74 s each on one H100.", "HSE06 single point of carriers that the clean core traps, in the dipole's cell, with a search for lower electronic states, in our DFT code (576 atoms): 142 s on one H100.", "dielectric-dependent r²SCAN hybrid single point of the defect in the dipole's cell, with a search for lower electronic states, in our DFT code (576 atoms): 175 s on one H100.", "dielectric-dependent r²SCAN hybrid single point of the host alone in the dipole's cell, with a search for lower electronic states, in our DFT code (576 atoms): 180 s on one H100.", "r²SCAN relaxation of the host alone in the perfect supercell, with a search for lower electronic states, in our DFT code (576 atoms): 57 s on one H100.", "r²SCAN relaxation of the defect in the perfect supercell, with a search for lower electronic states, in our DFT code, 5 runs (576 atoms): 60 to 206 s each on one H100.", "HSE06 single point of the defect in the perfect supercell, with a search for lower electronic states, in our DFT code (576 atoms): 142 s on one H100.", "HSE06 single point of the host alone in the perfect supercell, with a search for lower electronic states, in our DFT code (576 atoms): 136 s on one H100.", "dielectric-dependent r²SCAN hybrid single point of the defect in the perfect supercell, with a search for lower electronic states, in our DFT code (576 atoms): 177 s on one H100.", "dielectric-dependent r²SCAN hybrid single point of the host alone in the perfect supercell, with a search for lower electronic states, in our DFT code (576 atoms): 161 s on one H100."]}